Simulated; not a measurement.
{"formula": "Sr2FeRuO6", "space_group": "Fm-3m", "property": "magnetic ground state among collinear orders", "method": {"name": "r²SCAN+U (U = 2.5 eV on Fe)", "program": "dft", "known_error": "On oxides and halides with a U in our tests, it told rightly whether a magnet has a net moment or is an antiferromagnet in 158 of 184, missed measured ordered moments by 0.3 μB on average, and gave an order to 10 of 11 that really have none. Its competing phases and elements may have used any of our builds. Put on one zero, their energies agreed within 0.13 meV per atom in nine of ten, but about one magnetic run in fifty ended in another state."}, "notes": ["The moments are spins alone, and a site's is that within a sphere whose radius is about 0.4 of its atom's shortest bond. That holds only a third to three quarters of a 4d or 5d ion's spin."], "caution": "Some of these results are doubtful; see the notes after them.", "structure": {"cell": {"a": 7.853}, "sites": [["Sr", "8c", 0.25, 0.25, 0.25], ["Fe", "4a", 0, 0, 0], ["Ru", "4b", 0.5, 0.5, 0.5], ["O", "24e", 0.253, 0, 0]], "relaxed_in": "r²SCAN+U (U = 2.5 eV on Fe)", "starting_structure": "a calculated one from the Materials Project"}, "values": {"magnetic_order": "antiferromagnetic", "kind_of_order_is_decided_in_this_method": true, "net_moment_μB_per_formula_unit": 0.0, "site_moments_μB": {"Fe": [3.92, -3.92], "Ru": [1.51, -1.51], "O": [0.19, -0.19, 0.03, -0.03]}, "list_of_orders": [{"order": "the ground state's order (spins opposed in half of the Fe–Ru pairs at 3.93 Å)", "energy_meV_per_magnetic_atom": -65}, {"order": "spins opposed in 2/3 of the Fe–Ru pairs at 3.93 Å", "energy_meV_per_magnetic_atom": -48}, {"order": "spins opposed in 1/3 of the Fe–Ru pairs at 3.93 Å", "energy_meV_per_magnetic_atom": -42}, {"order": "Fe opposed to Ru (spins opposed in all of the Fe–Ru pairs at 3.93 Å)", "energy_meV_per_magnetic_atom": -14.5}, {"order": "parallel spins", "energy_meV_per_magnetic_atom": 0}]}, "ground_state": {"method": "r²SCAN+U", "program": "dft", "energy_above_hull_meV_per_atom": 0}, "notes_on_the_results": {"notes": ["By their coarse meshes of k-points, the list's energies can be several meV off.", "Spins are opposed in half of the Fe–Ru pairs at 3.93 Å and in half of the Fe–Fe pairs at 5.55 Å. The spins form (111) layers 2.3 Å apart, two up and two down. The pairs that O bridges at over 140° are Fe–O–Ru at 3.93 Å (180°), half opposed.", "This is the lowest state found from seven collinear starts. The list's distances and energies, per Fe or Ru atom, are from rougher runs with fewer k-points, on the structure relaxed from parallel spins. With the two compared states relaxed and with the full k-points, this state lies 69 meV per Fe or Ru atom below parallel spins. The list leaves out further states, from −8.1 up.", "In its magnetic order, a distortion shifts atoms by up to 0.03 Å, which is averaged out in the structure that is given. Before that averaging, Fe has 6 O (3 at 1.97 and 3 at 2.01 Å).", "The crystal has moments on Ru, which has no U, and in our tests on such compounds the gap in r²SCAN+U was typically a third of HSE06's.", "The ground state leaves out spin–orbit coupling, which is strong on Ru, and can change or remove the moments, and with them the order and any gap."]}}